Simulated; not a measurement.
{"formula": "In2Nb3Se4S2", "space_group": "P-6m2", "property": "optical response and colour of a metal", "method": {"name": "r²SCAN+rVV10", "program": "dft", "known_error": "In our tests on 21 metals, its reflectance near 633 nm missed the measured one by 4 percentage points in the median, but by 19 to 28 in copper, TiN and AuAl₂, and in an earlier test by 38 in VN."}, "notes": ["The spectrum is that of independent particles, without local fields or spin–orbit coupling. The free electrons' damping isn't calculated, but taken as 0.1 eV. The transitions between bands are smeared by 0.1 eV, and their lifetimes, which would smooth peaks and dips, are left out.", "A reflectance is a flat surface's at normal incidence, and the colour is that of its mirror reflection in daylight. They and ε are means over polarisations. The film is free-standing and has that mean ε, and the sunlight is AM1.5G. The sphere is far smaller than the wavelength, and a value for a range is a mean over photon energy.", "Local fields would change ε most for light polarised perpendicular to its layers.", "The lowest plasmon is taken as the first energy at which ε₁ rises through zero with an ε₂ under 2, or under 5 if that zero is sharp. The strongest peak of energy loss can lie far higher. Over 8 eV ε₁ often grazes zero, so the plasmon can be many eV wide, and another zero could have counted. Its energy hasn't been tested against measurement."], "caution": "The crystal's structure or ground state is in some doubt; see the notes after the results.", "structure": {"cell": {"a": 3.437, "c": 23.38}, "sites": [["In", "2g", 0, 0, 0.1849], ["Nb", "1a", 0, 0, 0], ["Nb", "2g", 0, 0, 0.3506], ["Se", "2h", "1/3", "2/3", 0.0716], ["Se", "2h", "1/3", "2/3", 0.4221], ["S", "2h", "1/3", "2/3", 0.2852]], "relaxed_in": "r²SCAN+rVV10", "starting_structure": "a calculated one, made by putting other elements into a structure from the Materials Project or the Crystallography Open Database and relaxing it with the learned potential PET-OMat"}, "values": {"unscreened_plasma_energy_of_free_electrons_eV": 2.02, "least_unscreened_plasma_energy_over_polarisations_eV": 1.12, "polarisation_of_plasmon_and_onset": "across c", "lowest_plasmon_eV": 19.61, "interband_onset_eV": null, "reflectance_percent": {"450 nm": 45, "550 nm": 42, "633 nm": 38, "650 nm": 38}, "permittivity_at_633_nm": {"ε1": 13, "ε2": 9.2}, "interband_ε2": {"0.5 eV": 19, "0.75 eV": 20, "1 eV": 12, "1.25 eV": 8.3, "1.5 eV": 5.3, "2 eV": 8.9, "3 eV": 13, "5 eV": 11}, "colour_CIELAB": {"L*": 71, "a*": -4, "b*": -3, "C*": 5}, "sunlight_absorbed_by_an_opaque_piece_percent": 60, "daylight_through_a_10_nm_film_percent": 32, "width_of_hyperbolic_range_eV": 0.0, "absorption_of_a_small_sphere_in_water_um2_per_um3": {"400 to 700 nm": 9.0, "700 to 1350 nm": 5.2}, "mean_interband_ε2_from_800_to_2500_nm": 13}, "ground_state": {"method": "r²SCAN+rVV10", "program": "dft", "energy_above_hull_meV_per_atom": 55, "magnetic_order": "none"}, "notes_on_the_results": {"notes": ["The free electrons' plasma energy is 2.02 eV (2.3 across c and 1.1 along c). The plasmon is given for light polarised across c, where the crystal conducts best. That polarisation's ε₁ first rises through zero at 0.40 eV, but with an ε₂ of 24 that is too damped to count as a plasmon. The lowest zero that is sharp, or has little loss, is the plasmon at 19.61 eV.", "Up to 8 eV, the mean ε₂ of the transitions between bands has local peaks of 22 at 0.6 eV, 17 at 2.6 eV, 15 at 4.2 eV and 14 at 5.4 eV. For light polarised across c, the ε₂ of the transitions between bands is already over 1 at 0.3 eV, the lowest energy that is looked at, so no onset is given. A clear window, in which it stays under 1 just above the plasmon, is looked for only where the plasmon lies under 5 eV.", "At 633 nm, depending on the polarisation, it reflects 41% across c and 32% along c, a contrast of 10 points by the unrounded values.", "Between 0.5 and 5 eV, a small sphere of it in water absorbs with its most prominent peak at 3.60 eV, where its cross-section for each volume is 25 μm² per μm³ and ε is 2.2 + 8.7i for the polarisation that absorbs most. By 5 eV that cross-section has risen further, to 45. The sphere's plasmon needs ε₁ near −3.5 and a small ε₂.", "From 4.31 eV to 5.44 eV, ε₁ is negative for one polarisation and positive for another, and that is the widest of several such stretches. But to count as hyperbolic it has to be larger in size than ε₂ in both, and no such range is 0.05 eV wide. Within that stretch it comes nearest at 5.12 eV, where ε is −1.8 + 8.5i across c and 6.5 + 15i along c.", "The remaining notes are on the crystal's structure and ground state.", "The crystal's relaxation moved far from the starting structure."]}, "run_times": {"this_property": ["r²SCAN+rVV10 single point with independent-particle optics (11 atoms, 338 k-points, 154 bands, k·p interpolation between the k-points): 1.9 min on 4 vCPUs (AMD EPYC)."]}}